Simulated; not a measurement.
{"film": "amorphous In–Sn–Zn oxide (In:Sn:Zn = 1:1:1)", "defect": "one added H", "series": "Added H atoms in amorphous In–Sn–Zn oxide (In:Sn:Zn = 1:1:1), from site to site", "method": "Plane-wave PAW DFT in our DFT code, at the one k-point (¼, ¼, ¼) and at the film's own fixed lattice. r²SCAN found the structures, with the middle of a smooth cutoff at 330 eV in the searches and then at 540 eV. HSE06, DD-PBE0 and HISS are single points at those structures, at 510 eV. DD-PBE0 has 1/ε∞ = 0.256 of exact exchange, by the film's calculated ε∞, and HISS is a double range-separated hybrid. An even number of electrons was relaxed without spin, and then tested for a lower magnetic state in r²SCAN, but in the hybrids only at saddles with a narrow gap. \"HSE06, relaxed\" is no single point, but has each structure converged again in HSE06. At each charge DFT relaxed starting structures about the site, and for a full shell that stayed there a learned potential proposed more. The lowest form at the site was taken, which needn't be the lowest in the cell. Where hops were searched, it then settled, step by step, into any lower minimum that it reaches with its electrons kept, either over less than 0.2 eV or, if that minimum is no hop away, by a way no higher than its lowest hop. Values are for the settled form unless they say otherwise. H was searched throughout one sphere, of radius 3.5 Å about an O, so its forms lie at different places. At +1 it's a hydroxyl. At −1 it was searched as H⁻ on metal, and separately as a hydroxyl beside two electrons that metals trap within 4.2 Å of the H, and a level takes the lower of those in each method unless it says otherwise. That second search mostly began by drawing two metals together as the O between them made way, or by making room for a lone pair on any Sn, Sb or Ge. It had no learned potential, hops or settling, so how fast its form arises is unknown, and charge 0 wasn't started from it. A hop moves an O or H by over 1.5 Å to another site, or changes what an H is bonded to. It keeps any trapped electrons at every minimum and saddle on its way, and in r²SCAN has a barrier back of at least 0.15 eV. Its barrier is r²SCAN's highest saddle over the start, with no zero-point energy or correction for images. Where it has several, those within 0.1 eV of that one were tested too, and some lower ones, as where its prefactor is large. Its rate adds the waiting time over any of them that lengthens the wait by a quarter or more in some method. An untested one may still be the slowest. A rate is along that one way, and counts no time in any minimum but the start. A hop's end may fall further. A single hop may be undone, so these aren't the activation energies of diffusion. Climbing-image nudged elastic bands (NEBs) ran towards the likeliest neighbouring minima. A saddle was sought at each hump, and any that converged was relaxed down both sides, until saddles, or NEBs with no hump, joined the two ends, or a few rounds had run. The lowest hops found are given, with each sort of end in turn. Rates are from harmonic transition-state theory with quantum modes and no thermal expansion, times Skodje and Truhlar's tunnelling factor for a parabolic barrier. A prefactor is one saddle's rate divided by exp(−barrier/kT), so it includes the zero-point energy, which the barrier leaves out. Every method's rate has r²SCAN's prefactor, in which any other mode within 15 cm⁻¹ of zero counts as 15. The modes are the whole cell's, at the lower cutoff. Structures and charges are r²SCAN's. A metal counts as bonded to O and to H within 2.65 and 2.45 Å for In, 2.6 and 2.35 Å for Sn and 2.5 and 2.25 Å for Zn. A bond to O is broken or made if it passes that by 0.15 Å on both sides. Coordinates are in Å from the O, the vacant site, the H or the middle of two H.", "film's_making": "The film is modelled by 6 cubic and periodic cells of 150 atoms, with no surface and no hydrogen of their own. They're fully oxidised (In at +3, Sn at +4, Zn at +2), so no cation dopes them, and they have no carriers. A learned potential cooled each from a melt, at 30 K/ps from 1,900 to 700 K, at no pressure. Its cations began mixed at random, and cells so small can't show whether they would separate. 1 more of this film's cells was dropped for beginning to crystallise. r²SCAN relaxed the cells to zero pressure, though a cube keeps a shear stress, mostly of 1 to 2 GPa, and aged them: it put a vacancy (neutral, and +2) or a proton at each O, or a hydride beside each metal atom, relaxed, undid that and relaxed again, and kept forms that were over 0.04 eV lower with no O–O or metal–metal bond. A wider search can still find lower ones. A sputtered or ALD film isn't made so, and its structure may differ.", "known_errors": "A random sample of defects was repeated, across some tens of amorphous oxides of In or Sn with various other cations. At the same structures, 55 r²SCAN barriers differed in VASP by 0.04 eV (root mean square; 5% of their mean). Against the RPA at the same structures, 227 barriers differed by 14% of their mean in r²SCAN, 8% in HSE06, 7% in DD-PBE0 and 18% in HISS (root mean squares). On average r²SCAN's were 7% lower, and HISS's 7% higher. The following tests are of the same methods in amorphous In–Ga–Zn oxides, and not in this film. At 34 sites r²SCAN's search was repeated with twice the effort and another seed. Of their 50 lowest barriers, 37 stayed within 0.05 eV. The rest moved by a median of 24%, and three several-fold, mostly as the defect began in another form. At the full cutoff and with opposite finite differences, 12 hops' r²SCAN prefactors moved by 0.08 of a decade (root mean square; 20%), but the harmonic approximation itself wasn't tested. Converged again in cells eight times as large, in r²SCAN at the lower cutoff, 61 barriers moved by 0.10 eV (root mean square; 12% of their mean), and most where the defect rearranges the film widely. Nine more had saddles whose filled level lay over r²SCAN's conduction edge or within 0.3 eV of it, and at least four of those ionised. Even with their electrons kept at the defect, the nine fell by 25% on average (17% in HSE06 at those structures), and two by over 75%. ", "lab_check": "Nothing that this method gives for defects in this film has been checked against measurements. Against six measured amorphous oxides with Sn or Mg, HSE06's gaps were on average 31% too narrow, and HISS's and DD-PBE0's 12 and 15% off (root mean squares). What follows is of the same method in oxides of In, Ga and Zn alone. We found no measurement of single hops in a film, or of H⁻'s, so only H⁺'s long-range diffusion was tested. For H⁺ in crystalline In₂O₃, HSE06's diffusivity at 450 °C was 6 times the measured one, within our bar of 30 times, but its activation energy was 44% (0.21 eV) too high, which misses our bar of 25%. In amorphous InGaZnO₄, HSE06's diffusivity (a geometric mean of eight cells) was off from four measured ones by a factor of 12 (from the logarithms' root mean square), within the bar of 30, being about 12 times too low at 100 °C and 19 times too high at 400. Its activation energy was 54% (0.44 eV) over the slope through those four, which misses the bar of 25%, and the other methods' were 46 to 68% over. The search was widened after the first comparison, in which HSE06 had a factor of 14 and 61%. The four are from one study, by way of a later paper's figure, of films rich in H whose ratio we took to be 1:1:1, and don't lie on one line: deuterium's slope up to 200 °C is 0.89 eV, and H's from 300 °C is 1.29. In crystalline ZnO, where we set no bar as measured slopes disagree, HSE06's diffusivity at 300 °C was about 85 times two measured ones, which traps may lower. Models of films' anneals and transistors' drift that were built on like calculations have missed their tests against measurements.", "cell": {"atoms": "In20 Sn20 Zn20 O90", "side_Å": 12.37, "film's_density_g/cm³": 6.49}, "site": "cell 1, site 87, an O that was chosen at random, apart from its cell's others", "charges": [{"charge": "+1", "start": {"hydrogen_is": "a hydroxyl", "hydrogen": [{"nearest_O_Å": 1.035, "next_O_Å": 1.49, "between_those_O_Å": 2.52, "nearest_O's_metals": "Sn at 2.15 Å (6 O), In at 2.19 Å (6 O), In at 2.46 Å (6 O)", "Bader_charge_e": 0.62}]}, "search": "33 relaxations at neighbouring places, 44 NEBs and 48 saddles", "hops": [{"hop": "the proton moves to another O", "saddles_on_the_way": 2, "H_moves_Å": [3.24], "film's_change": {"furthest_move": "O by 0.39 Å"}, "saddle": {"its_unstable_mode_moves_most": "H", "hydrogen": [{"nearest_O_Å": 1.17, "next_O_Å": 1.31, "between_those_O_Å": 2.48, "nearest_O's_metals": "Zn at 1.95 Å (4 O), Sn at 2.14 Å (6 O), In at 2.22 Å (6 O)", "Bader_charge_e": 0.62}], "atoms_within_3.5_Å_of_the_moving_H_xyz": "H 0.00 0.00 0.00; O 0.76 0.83 -0.33; O -0.80 -0.98 0.32; Zn 2.26 0.17 0.72; Sn -0.24 1.25 -2.18; In -0.80 -0.53 2.38; O 1.25 -0.23 2.30; O -1.04 1.68 1.94; Sn -2.54 -1.03 -0.64; O -1.75 -0.13 -2.25; O -0.94 2.72 -0.93; O 1.05 0.02 -3.00; O -3.12 0.60 0.59; In 1.25 2.99 -0.23; O 3.32 -1.04 -0.29", "imaginary_wavenumber_cm⁻¹": 787}, "end": {"hydrogen_is": "a hydroxyl", "hydrogen": [{"nearest_O_Å": 0.975, "next_O_Å": 2.05, "between_those_O_Å": 2.89, "nearest_O's_metals": "Sn at 2.03 Å (6 O), In at 2.19 Å (6 O)", "Bader_charge_e": 0.62}]}, "end_over_the_start_eV": {"r²SCAN": -0.08, "HSE06": -0.07, "DD-PBE0": -0.07, "HISS": -0.08, "HSE06, relaxed": -0.04}, "barrier_eV": {"r²SCAN": 0.45, "HSE06": 0.48, "DD-PBE0": 0.49, "HISS": 0.54, "HSE06, relaxed": 0.49}, "barrier's_range_across_methods": {"eV": 0.1, "percent_of_their_mean": 20}, "repeats": [{"method": "Exact exchange with RPA correlation in our DFT code, on r²SCAN's orbitals, with a screening cutoff of 200 eV and at the same k-point and structures. The program warns of so coarse a mesh, but in one InGaZnO₄ cell a 2×2×2 one moved a level and two barriers by under 0.01 eV (about 1% of a barrier).", "barrier_eV": 0.49}], "zero-point_change_eV": -0.12, "rates": {"100 °C": {"prefactor_THz": 53.0, "log10_of_the_rate_per_second": {"r²SCAN": 7.7, "HSE06": 7.2, "DD-PBE0": 7.2, "HISS": 6.4, "HSE06, relaxed": 7.1}, "range_in_decades": 1.3, "H's_rate_over_D's": 3.5}, "250 °C": {"prefactor_THz": 18.0, "log10_of_the_rate_per_second": {"r²SCAN": 8.9, "HSE06": 8.6, "DD-PBE0": 8.6, "HISS": 8.0, "HSE06, relaxed": 8.5}, "range_in_decades": 0.9, "H's_rate_over_D's": 2.4}, "400 °C": {"prefactor_THz": 11.0, "log10_of_the_rate_per_second": {"r²SCAN": 9.7, "HSE06": 9.4, "DD-PBE0": 9.4, "HISS": 9.0, "HSE06, relaxed": 9.4}, "range_in_decades": 0.7, "H's_rate_over_D's": 1.9}}}, {"hop": "the proton moves to another O", "saddles_on_the_way": 2, "at_the_highest": "H turns on its O", "H_moves_Å": [3.2], "film's_change": {"furthest_move": "O by 0.47 Å"}, "saddle": {"its_unstable_mode_moves_most": "H", "hydrogen": [{"nearest_O_Å": 0.969, "next_O_Å": 1.87, "between_those_O_Å": 2.58, "nearest_O's_metals": "Sn at 2.09 Å (6 O), In at 2.14 Å (6 O)", "Bader_charge_e": 0.55}], "atoms_within_3.5_Å_of_the_moving_H_xyz": "H 0.00 0.00 0.00; O 0.26 0.91 0.22; O -1.52 -0.57 -0.93; Sn -1.09 1.63 -1.21; In 0.61 -2.15 0.94; In 2.06 0.77 1.37; O 0.83 -0.58 2.53; O 2.11 0.02 -1.92; O 2.48 -1.40 0.56; O -2.38 0.34 1.96; Sn -2.76 -1.28 0.75; O 0.15 -2.98 -0.98; O 0.25 1.70 -2.71; O -1.32 -2.36 1.74; Zn -0.77 0.28 3.16; O -2.16 2.55 0.29; Sn -1.22 -2.25 -2.19", "imaginary_wavenumber_cm⁻¹": 206}, "end": {"hydrogen_is": "a hydroxyl", "hydrogen": [{"nearest_O_Å": 0.995, "next_O_Å": 1.74, "between_those_O_Å": 2.69, "nearest_O's_metals": "Sn at 2.15 Å (6 O), Zn at 2.17 Å (4 O), In at 2.42 Å (6 O)", "Bader_charge_e": 0.61}]}, "end_over_the_start_eV": {"r²SCAN": 0.39, "HSE06": 0.43, "DD-PBE0": 0.43, "HISS": 0.44, "HSE06, relaxed": 0.45}, "barrier_eV": {"r²SCAN": 0.61, "HSE06": 0.64, "DD-PBE0": 0.64, "HISS": 0.62, "HSE06, relaxed": 0.66}, "barrier's_range_across_methods": {"eV": 0.05, "percent_of_their_mean": 8}, "zero-point_change_eV": -0.01, "rates": {"100 °C": {"prefactor_THz": 6.5, "log10_of_the_rate_per_second": {"r²SCAN": 4.5, "HSE06": 4.1, "DD-PBE0": 4.2, "HISS": 4.4, "HSE06, relaxed": 3.8}, "range_in_decades": 0.7, "H's_rate_over_D's": 1.0}, "250 °C": {"prefactor_THz": 8.3, "log10_of_the_rate_per_second": {"r²SCAN": 7.0, "HSE06": 6.7, "DD-PBE0": 6.8, "HISS": 6.9, "HSE06, relaxed": 6.5}, "range_in_decades": 0.5, "H's_rate_over_D's": 1.0}, "400 °C": {"prefactor_THz": 9.8, "log10_of_the_rate_per_second": {"r²SCAN": 8.4, "HSE06": 8.2, "DD-PBE0": 8.2, "HISS": 8.3, "HSE06, relaxed": 8.0}, "range_in_decades": 0.4, "H's_rate_over_D's": 1.1}}}, {"hop": "the proton moves to another O", "saddles_on_the_way": 2, "at_the_highest": "H turns on its O", "H_moves_Å": [2.94], "film's_change": {"furthest_move": "O by 0.53 Å", "move_over_0.5_Å": "1 O"}, "saddle": {"its_unstable_mode_moves_most": "H", "hydrogen": [{"nearest_O_Å": 0.975, "next_O_Å": 2.42, "between_those_O_Å": 3.11, "nearest_O's_metals": "Zn at 2.01 Å (4 O), Sn at 2.16 Å (6 O), In at 2.45 Å (6 O)", "Bader_charge_e": 0.6}], "atoms_within_3.5_Å_of_the_moving_H_xyz": "H 0.00 0.00 0.00; O 0.13 0.96 0.09; Zn 1.71 0.53 1.25; O -1.74 -1.37 0.99; Sn -0.89 1.54 -1.73; O 0.41 0.31 -2.55; O 2.61 -0.71 0.13; O 0.60 0.06 2.73; O -2.37 0.15 -1.72; In -1.44 -0.21 2.73; O 0.43 -3.09 -0.22; Sn -3.22 -0.81 -0.17; O -1.47 2.97 -0.41; In 0.65 3.36 0.21; O -1.63 1.96 2.36", "imaginary_wavenumber_cm⁻¹": 407}, "end": {"hydrogen_is": "a hydroxyl", "hydrogen": [{"nearest_O_Å": 0.997, "next_O_Å": 1.73, "between_those_O_Å": 2.53, "nearest_O's_metals": "Zn at 1.96 Å (4 O), In at 2.15 Å (6 O), Sn at 2.30 Å (6 O)", "Bader_charge_e": 0.62}]}, "end_over_the_start_eV": {"r²SCAN": 0.13, "HSE06": 0.11, "DD-PBE0": 0.1, "HISS": 0.03, "HSE06, relaxed": 0.11}, "barrier_eV": {"r²SCAN": 0.64, "HSE06": 0.66, "DD-PBE0": 0.66, "HISS": 0.61, "HSE06, relaxed": 0.67}, "barrier's_range_across_methods": {"eV": 0.07, "percent_of_their_mean": 11}, "zero-point_change_eV": -0.02, "rates": {"100 °C": {"prefactor_THz": 21.0, "log10_of_the_rate_per_second": {"r²SCAN": 4.7, "HSE06": 4.4, "DD-PBE0": 4.5, "HISS": 5.1, "HSE06, relaxed": 4.2}, "range_in_decades": 0.9, "H's_rate_over_D's": 1.2}, "250 °C": {"prefactor_THz": 24.0, "log10_of_the_rate_per_second": {"r²SCAN": 7.2, "HSE06": 7.0, "DD-PBE0": 7.1, "HISS": 7.5, "HSE06, relaxed": 6.9}, "range_in_decades": 0.7, "H's_rate_over_D's": 1.1}, "400 °C": {"prefactor_THz": 27.0, "log10_of_the_rate_per_second": {"r²SCAN": 8.6, "HSE06": 8.5, "DD-PBE0": 8.5, "HISS": 8.9, "HSE06, relaxed": 8.4}, "range_in_decades": 0.5, "H's_rate_over_D's": 1.1}}}], "notes": ["It also shifts to and from a neighbouring place, over less than 0.2 eV and with too low a barrier back to count as a hop."]}, {"charge": "−1", "start": {"hydrogen_is": "H on metal", "hydrogen": [{"nearest_O_Å": 2.33, "its_metals": "Sn at 1.78 Å (5 O), In at 2.18 Å (6 O)", "Bader_charge_e": -0.46}]}, "search": "41 relaxations at neighbouring places, 18 NEBs and 16 saddles", "ionising": "It can give electrons to the conduction band, as it becomes a hydroxyl. In r²SCAN the lowest such way found has its top 1.06 eV over the start. That is only an upper bound, and has no rate, since the band lies well over its true edge at this k-point.", "hops": [{"hop": "from H on metal to a hydroxyl", "saddles_on_the_way": 1, "H_moves_Å": [1.66], "film's_change": {"furthest_move": "Zn by 0.96 Å", "move_over_0.5_Å": "2 Zn, 1 In and 1 Sn", "bonds_broken": "3 In–O, 1 Sn–O and 2 Zn–O", "bonds_made": "1 In–O and 1 Zn–O"}, "saddle": {"its_unstable_mode_moves_most": "H", "hydrogen": [{"nearest_O_Å": 1.417, "next_O_Å": 2.66, "between_those_O_Å": 3.17, "nearest_O's_metals": "Sn at 2.02 Å (6 O), In at 2.21 Å (6 O), In at 2.65 Å (6 O)", "its_metals": "Sn at 1.83 Å (4 O)", "Bader_charge_e": 0.03}], "atoms_within_3.5_Å_of_the_moving_H_xyz": "H 0.00 0.00 0.00; O -1.00 -0.73 0.69; Sn 0.43 1.34 -1.16; Sn -2.48 -0.10 -0.53; In -0.54 0.53 2.45; O -1.51 0.81 -2.03; O 1.33 -2.29 -0.52; O 1.50 0.80 2.29; Zn 2.71 1.30 0.91; O 2.19 2.27 -0.60; O -2.77 1.58 0.67; In 0.14 -3.09 1.06; O -2.31 -1.91 -1.48; O 1.14 1.06 -2.97; O -0.36 3.25 -0.77; O -0.70 2.66 1.94; O -0.25 -1.90 2.78", "imaginary_wavenumber_cm⁻¹": 861}, "end": {"hydrogen_is": "a hydroxyl", "hydrogen": [{"nearest_O_Å": 0.98, "next_O_Å": 2.08, "between_those_O_Å": 2.9, "nearest_O's_metals": "Sn at 2.06 Å (6 O), In at 2.25 Å (6 O)", "Bader_charge_e": 0.58}], "trapped_electrons": {"of_the_highest_filled_level": "Sn with 4 O has 26% (and gains 0.99 e)"}}, "end_over_the_start_eV": {"r²SCAN": -0.18, "HSE06": -0.16, "DD-PBE0": -0.14, "HISS": 0.0}, "barrier_eV": {"r²SCAN": 0.36, "HSE06": 0.39, "DD-PBE0": 0.4, "HISS": 0.5, "HSE06, relaxed": 0.39}, "barrier's_range_across_methods": {"eV": 0.14, "percent_of_their_mean": 35}, "repeats": [{"method": "Exact exchange with RPA correlation in our DFT code, on r²SCAN's orbitals, with a screening cutoff of 200 eV and at the same k-point and structures. The program warns of so coarse a mesh, but in one InGaZnO₄ cell a 2×2×2 one moved a level and two barriers by under 0.01 eV (about 1% of a barrier).", "barrier_eV": 0.51}], "zero-point_change_eV": -0.06, "rates": {"100 °C": {"prefactor_THz": 51.0, "log10_of_the_rate_per_second": {"HSE06": 8.5, "DD-PBE0": 8.3, "HISS": 6.9, "HSE06, relaxed": 8.4}, "range_in_decades": 1.5, "H's_rate_over_D's": 2.4}, "250 °C": {"prefactor_THz": 28.0, "log10_of_the_rate_per_second": {"HSE06": 9.7, "DD-PBE0": 9.6, "HISS": 8.6, "HSE06, relaxed": 9.7}, "range_in_decades": 1.1, "H's_rate_over_D's": 1.8}, "400 °C": {"prefactor_THz": 21.0, "log10_of_the_rate_per_second": {"HSE06": 10.4, "DD-PBE0": 10.3, "HISS": 9.6, "HSE06, relaxed": 10.4}, "range_in_decades": 0.9, "H's_rate_over_D's": 1.6}}, "notes": ["At the saddle, in r²SCAN, the highest filled level lies over the conduction edge or within 0.3 eV of it, so in a larger cell the band may take its electrons.", "At the end, in r²SCAN and HSE06, the highest filled level lies over the conduction edge or within 0.3 eV of it, so in a larger cell the band may take its electrons.", "At the end, relaxing in HSE06 led to another structure, with a move of 0.5 Å, so that has no value."]}, {"hop": "H moves among the metals", "saddles_on_the_way": 1, "at_the_highest": "a rearrangement on the way", "H_moves_Å": [2.19], "film's_change": {"furthest_move": "Zn by 1.30 Å", "move_over_0.5_Å": "2 Zn, 5 O, 1 Sn and 3 In", "bonds_broken": "4 In–O and 3 Zn–O", "bonds_made": "3 In–O, 1 Sn–O and 3 Zn–O"}, "saddle": {"its_unstable_mode_moves_most": "Zn", "hydrogen": [{"nearest_O_Å": 2.305, "its_metals": "Sn at 1.85 Å (5 O)", "Bader_charge_e": -0.45}], "atoms_within_3.5_Å_of_the_moving_H_xyz": "H 0.00 0.00 0.00; Sn -1.76 -0.50 -0.25; Zn 2.17 0.40 0.63; O 1.27 1.92 0.12; O -1.11 -1.54 1.33; O -1.29 0.54 -1.93; Sn 0.23 1.92 -1.67; In -0.36 -0.06 2.78; O -2.50 1.02 1.10; O 1.59 0.64 -2.39; O 1.67 0.21 2.48; O -0.50 2.16 2.37; O -1.91 -2.38 -1.14; O 1.58 -2.85 -0.21", "imaginary_wavenumber_cm⁻¹": 80}, "end": {"hydrogen_is": "H on metal", "hydrogen": [{"nearest_O_Å": 2.199, "its_metals": "Zn at 1.57 Å (3 O), Sn at 2.13 Å (5 O)", "Bader_charge_e": -0.41}]}, "end_over_the_start_eV": {"r²SCAN": 0.56, "HSE06": 0.56, "DD-PBE0": 0.57, "HISS": 0.63, "HSE06, relaxed": 0.54}, "barrier_eV": {"r²SCAN": 0.83, "HSE06": 0.83, "DD-PBE0": 0.84, "HISS": 0.96, "HSE06, relaxed": 0.81}, "barrier's_range_across_methods": {"eV": 0.14, "percent_of_their_mean": 17}, "zero-point_change_eV": -0.05, "rates": {"100 °C": {"prefactor_THz": 53.0, "log10_of_the_rate_per_second": {"r²SCAN": 2.6, "HSE06": 2.6, "DD-PBE0": 2.4, "HISS": 0.8, "HSE06, relaxed": 2.7}, "range_in_decades": 1.9, "H's_rate_over_D's": 1.2}, "250 °C": {"prefactor_THz": 42.0, "log10_of_the_rate_per_second": {"r²SCAN": 5.7, "HSE06": 5.7, "DD-PBE0": 5.6, "HISS": 4.4, "HSE06, relaxed": 5.8}, "range_in_decades": 1.4, "H's_rate_over_D's": 1.1}, "400 °C": {"prefactor_THz": 37.0, "log10_of_the_rate_per_second": {"r²SCAN": 7.4, "HSE06": 7.4, "DD-PBE0": 7.3, "HISS": 6.4, "HSE06, relaxed": 7.5}, "range_in_decades": 1.1, "H's_rate_over_D's": 1.1}}}, {"hop": "H moves among the metals", "saddles_on_the_way": 1, "H_moves_Å": [2.76], "film's_change": {"furthest_move": "Zn by 1.18 Å", "move_over_0.5_Å": "2 Zn, 4 O and 1 Sn", "bonds_broken": "2 In–O and 5 Zn–O", "bonds_made": "3 In–O, 1 Sn–O and 2 Zn–O"}, "saddle": {"its_unstable_mode_moves_most": "Zn", "hydrogen": [{"nearest_O_Å": 2.341, "its_metals": "Zn at 1.87 Å (4 O), In at 1.93 Å (5 O)", "Bader_charge_e": -0.42}], "atoms_within_3.5_Å_of_the_moving_H_xyz": "H 0.00 0.00 0.00; Zn 1.59 0.95 0.25; In -1.07 0.36 1.57; O -1.98 -1.21 0.27; O 0.55 2.23 -0.69; O 0.94 0.84 2.09; O 0.70 -2.52 -1.11; O 2.89 -0.05 -0.70; O -0.71 -2.00 2.26; Zn 1.69 -0.81 2.61; Sn -3.01 -0.25 -1.10; O -1.37 2.57 1.49; O -2.01 0.74 -2.48; In -0.47 -3.21 0.52; Sn -0.56 2.22 -2.40", "imaginary_wavenumber_cm⁻¹": 68}, "end": {"hydrogen_is": "H on metal", "hydrogen": [{"nearest_O_Å": 2.422, "its_metals": "Zn at 1.68 Å (3 O), In at 2.01 Å (6 O)", "Bader_charge_e": -0.44}]}, "end_over_the_start_eV": {"r²SCAN": 0.52, "HSE06": 0.46, "DD-PBE0": 0.46, "HISS": 0.39}, "barrier_eV": {"r²SCAN": 1.01, "HSE06": 1.05, "DD-PBE0": 1.06, "HISS": 1.2}, "barrier's_range_across_methods": {"eV": 0.19, "percent_of_their_mean": 17}, "zero-point_change_eV": -0.08, "rates": {"100 °C": {"prefactor_THz": 560.0, "log10_of_the_rate_per_second": {"HSE06": 0.6, "DD-PBE0": 0.4, "HISS": -1.4}, "range_in_decades": 2.0, "H's_rate_over_D's": 1.3}, "250 °C": {"prefactor_THz": 390.0, "log10_of_the_rate_per_second": {"HSE06": 4.5, "DD-PBE0": 4.4, "HISS": 3.0}, "range_in_decades": 1.4, "H's_rate_over_D's": 1.2}, "400 °C": {"prefactor_THz": 330.0, "log10_of_the_rate_per_second": {"HSE06": 6.7, "DD-PBE0": 6.6, "HISS": 5.5}, "range_in_decades": 1.1, "H's_rate_over_D's": 1.1}}, "notes": ["At the saddle, in r²SCAN, the highest filled level lies over the conduction edge or within 0.3 eV of it, so in a larger cell the band may take its electrons.", "At the saddle, relaxing in HSE06 led to another structure, with a move of 1.3 Å, so that has no value.", "At the end, relaxing in HSE06 led to another structure, with a move of 1.0 Å, so that has no value."]}], "notes": ["The search also has a saddle that r²SCAN converged from a structure to which HSE06 had carried a higher one."]}], "note_on_the_runs": "A run of rough relaxations has up to four, with the time of all and the steps of the longest.", "run_times": ["rough r²SCAN relaxations of a search, in our DFT code, 21 runs (151 atoms): 111 to 987 s each on 4 vCPUs (AMD EPYC, Intel Xeon).", "rough r²SCAN bands, with their saddles and descents, in our DFT code, 62 runs (151 atoms): 106 to 9,755 s each on 4 vCPUs (AMD EPYC, Intel Xeon).", "r²SCAN saddle search and single point, in our DFT code, 7 runs (151 atoms): 273 to 735 s each on 8 vCPUs (AMD EPYC, AMD EPYC 9755, Intel Xeon).", "single points in HSE06, DD-PBE0, HISS, with the search for lower states, in our DFT code, 12 runs (151 atoms): 36 to 167 s each on one H100.", "HSE06 saddle search and single point, in our DFT code, 6 runs (151 atoms): 28 to 65 s each on one H100.", "r²SCAN relaxation and single point, in our DFT code, 6 runs (151 atoms): 203 to 546 s each on 8 vCPUs (AMD EPYC, AMD EPYC 9755, Intel Xeon).", "HSE06 relaxation and single point, in our DFT code, 6 runs (151 atoms): 21 to 41 s each on one H100.", "the whole cell's rough r²SCAN force constants, by finite differences, in our DFT code, 9 runs (151 atoms): 132 to 217 s each on one H100.", "single point with r²SCAN, then the RPA, in our DFT code, 4 runs (151 atoms): 73 to 77 s each on one H100.", "a rough r²SCAN saddle and its descents, in our DFT code (151 atoms): 982 s on 4 vCPUs (Intel Xeon).", "single points in r²SCAN, HSE06, DD-PBE0, HISS, with the search for lower states, in our DFT code, 2 runs (151 atoms): 50 to 59 s each on one H100."]}